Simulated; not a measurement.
{"formula": "Rb2B12H12", "space_group": "Fm-3", "property": "infrared spectrum", "method": {"name": "r²SCAN, from the harmonic vibrations at Γ and the Born charges", "program": "dft", "known_error": "In our tests of r²SCAN on 200 measured infrared and Raman lines of 41 crystals, half of the frequencies were within 1.6% and nine in ten within 7%, soft ones worst, but no intensity was compared with a measurement."}, "notes": ["By symmetry, the optical modes are 4Ag + 4Eg + 9Tg, seen in Raman spectra alone; 10Tu, seen in infrared spectra alone; and 2Au + 2Eu, seen in neither.", "Only a few kinds of bond are examined in naming a mode's motion, so it may also stretch others.", "The lines are at their harmonic, transverse frequencies. Stability away from Γ wasn't calculated. Intensities are areas, averaged over directions and for a mole of the formula as it's written. A relative one has the largest as 100, and is null where symmetry forbids the line. Only the main shares of the kinetic energy are given.", "Harmonic stretches of bonds to H lie several per cent above the real ones.", "The remaining notes are on the crystal's structure and ground state.", "The gap in r²SCAN is typically 20 to 30% too narrow, by our tests."], "values": {"infrared_active_lines": 10, "strongest_line_cm-1": 2560, "its_intensity_km_per_mol": 3908, "total_intensity_km_per_mol": 4528, "highest_polar_longitudinal_frequency_cm-1": 2576, "lines": [{"frequency_cm-1": 69, "symmetry": "Tg", "relative_intensity": null, "raman_active": true, "kinetic_energy": "Rb 100%"}, {"frequency_cm-1": 95, "symmetry": "Tu", "relative_intensity": 6, "raman_active": false, "kinetic_energy": "B 50%, Rb 45%"}, {"frequency_cm-1": 121, "symmetry": "Tg", "relative_intensity": null, "raman_active": true, "kinetic_energy": "B 80%, H 20%", "motion": "turns B₁₂H₁₂ groups"}, {"frequency_cm-1": 547, "symmetry": "Tu", "relative_intensity": 0, "raman_active": false, "kinetic_energy": "B 85%", "motion": "stretches B–B antisymmetrically"}, {"frequency_cm-1": 558, "symmetry": "Eu", "relative_intensity": null, "raman_active": false, "kinetic_energy": "B 88%", "motion": "stretches B–B antisymmetrically"}, {"frequency_cm-1": 594, "symmetry": "Eg", "relative_intensity": null, "raman_active": true, "kinetic_energy": "B 90%", "motion": "stretches B–B antisymmetrically"}, {"frequency_cm-1": 598, "symmetry": "Tg", "relative_intensity": null, "raman_active": true, "kinetic_energy": "B 90%", "motion": "stretches B–B antisymmetrically"}, {"frequency_cm-1": 690, "symmetry": "Ag", "relative_intensity": null, "raman_active": true, "kinetic_energy": "B 68%, H 32%", "motion": "stretches B–B antisymmetrically"}, {"frequency_cm-1": 692, "symmetry": "Tg", "relative_intensity": null, "raman_active": true, "kinetic_energy": "B 74%, H 26%", "motion": "stretches B–B antisymmetrically"}, {"frequency_cm-1": 728, "symmetry": "Tu", "relative_intensity": 1, "raman_active": false, "kinetic_energy": "B 53%, H 47%"}, {"frequency_cm-1": 766, "symmetry": "Ag", "relative_intensity": null, "raman_active": true, "kinetic_energy": "B 90%", "motion": "stretches B–B symmetrically"}, {"frequency_cm-1": 767, "symmetry": "Tu", "relative_intensity": 0, "raman_active": false, "kinetic_energy": "B 68%, H 32%", "motion": "stretches B–B antisymmetrically"}, {"frequency_cm-1": 775, "symmetry": "Tu", "relative_intensity": 0, "raman_active": false, "kinetic_energy": "B 71%, H 29%", "motion": "stretches B–B antisymmetrically"}, {"frequency_cm-1": 781, "symmetry": "Eg", "relative_intensity": null, "raman_active": true, "kinetic_energy": "H 68%, B 32%", "motion": "bends B₁₂H₁₂ groups"}, {"frequency_cm-1": 787, "symmetry": "Au", "relative_intensity": null, "raman_active": false, "kinetic_energy": "B 64%, H 36%", "motion": "stretches B–B antisymmetrically"}, {"frequency_cm-1": 797, "symmetry": "Tg", "relative_intensity": null, "raman_active": true, "kinetic_energy": "H 54%, B 46%"}, {"frequency_cm-1": 887, "symmetry": "Tu", "relative_intensity": 0, "raman_active": false, "kinetic_energy": "B 56%, H 44%", "motion": "stretches B–B antisymmetrically"}, {"frequency_cm-1": 919, "symmetry": "Au", "relative_intensity": null, "raman_active": false, "kinetic_energy": "H 64%, B 36%", "motion": "bends B₁₂H₁₂ groups"}, {"frequency_cm-1": 946, "symmetry": "Ag", "relative_intensity": null, "raman_active": true, "kinetic_energy": "H 68%, B 32%", "motion": "bends B₁₂H₁₂ groups"}, {"frequency_cm-1": 953, "symmetry": "Tu", "relative_intensity": 0, "raman_active": false, "kinetic_energy": "H 84%, B 16%", "motion": "bends B₁₂H₁₂ groups"}, {"frequency_cm-1": 954, "symmetry": "Tg", "relative_intensity": null, "raman_active": true, "kinetic_energy": "H 65%, B 35%", "motion": "bends B₁₂H₁₂ groups"}, {"frequency_cm-1": 963, "symmetry": "Eg", "relative_intensity": null, "raman_active": true, "kinetic_energy": "B 70%, H 30%", "motion": "stretches B–B"}, {"frequency_cm-1": 987, "symmetry": "Tg", "relative_intensity": null, "raman_active": true, "kinetic_energy": "H 54%, B 46%"}, {"frequency_cm-1": 1002, "symmetry": "Tg", "relative_intensity": null, "raman_active": true, "kinetic_energy": "H 80%, B 20%", "motion": "bends B₁₂H₁₂ groups"}, {"frequency_cm-1": 1005, "symmetry": "Eu", "relative_intensity": null, "raman_active": false, "kinetic_energy": "H 88%", "motion": "bends B₁₂H₁₂ groups"}, {"frequency_cm-1": 1093, "symmetry": "Tu", "relative_intensity": 6, "raman_active": false, "kinetic_energy": "H 58%, B 42%", "motion": "bends B₁₂H₁₂ groups"}, {"frequency_cm-1": 2546, "symmetry": "Tu", "relative_intensity": 2, "raman_active": false, "kinetic_energy": "H 91%", "motion": "stretches B–H"}, {"frequency_cm-1": 2560, "symmetry": "Tu", "relative_intensity": 100, "raman_active": false, "kinetic_energy": "H 91%", "motion": "stretches B–H"}, {"frequency_cm-1": 2563, "symmetry": "Tg", "relative_intensity": null, "raman_active": true, "kinetic_energy": "H 91%", "motion": "stretches B–H"}, {"frequency_cm-1": 2564, "symmetry": "Eg", "relative_intensity": null, "raman_active": true, "kinetic_energy": "H 91%", "motion": "stretches B–H"}, {"frequency_cm-1": 2595, "symmetry": "Ag", "relative_intensity": null, "raman_active": true, "kinetic_energy": "H 91%", "motion": "stretches B–H"}]}, "structure": {"cell": {"a": 10.843}, "sites": [["Rb", "8c", 0.25, 0.25, 0.25], ["B", "48h", 0, 0.0816, 0.1326], ["H", "48h", 0, 0.1384, 0.2273]], "relaxed_in": "r²SCAN", "starting_structure": "a measured one from the Crystallography Open Database"}, "ground_state": {"method": "r²SCAN", "program": "dft", "energy_above_hull_meV_per_atom": 0, "magnetic_order": "none"}, "notes_on_the_results": {"notes": ["The Born charges, as means over directions and each element's atoms, are 1.26 for Rb, 0.06 for B and −0.27 for H. A line's dipole needn't follow from the mean Born charges, since their principal values run from −0.13 to 0.38 for B. A flat surface's strongest phonon polariton, at which the permittivity is −1, lies at 2571 cm⁻¹."]}, "run_times": {"this_property": ["r²SCAN DFPT Γ-point phonons, permittivity and Born charges with their ground state (26 atoms, 3×3×3 k-mesh, further k-points of its own for the field's response): 29 s on 16 vCPUs (AMD EPYC)."]}}